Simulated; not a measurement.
{"formula": "ZrNi2Ir", "space_group": "P4/mmm", "property": "relaxed structure and formation energy", "method": {"name": "r²SCAN", "program": "dft", "known_error": "On magnetic metals in our tests, it missed measured formation enthalpies by 0.08 eV per atom and volumes by 2% on average. Its competing phases and elements may have used any of our builds. Put on one zero, their energies agreed within 0.13 meV per atom in nine of ten, but about one magnetic run in fifty ended in another state."}, "notes": ["A learned potential took the relaxation's first steps, and DFT finished it. No distortion of lower symmetry was looked for, except any that an order of spins or orbitals brings, so the crystal may be unstable against one.", "The values with spin–orbit coupling rest on a further run, with no atom moved and the spins started along c. All the others leave it out.", "The hull is built from a list of measured and predicted phases of these elements, in the same method. Most of those were relaxed by a learned potential and then loosely by DFT, which in a few left the potential's cell as it was.", "In our tests the cohesive energies of 22 transition metals missed by 0.4 eV per atom on average, and a compound carries its elements' errors in proportion.", "The states at the Fermi level are averaged over about 0.1 eV.", "The formation energy is relative to ω-Zr (lower in r²SCAN than its usual form), ferromagnetic fcc Ni and fcc Ir.", "Our list of phases has no other structure of this formula, so none was compared."], "caution": "Some of these results are doubtful; see the notes after them.", "values": {"formation_energy_eV_per_atom": -0.558, "energy_above_hull_meV_per_atom": 4, "cohesive_energy_eV_per_atom": 6.09, "band_gap_eV": 0.0, "states_at_fermi_level_per_eV_per_atom": 0.68, "unenhanced_sommerfeld_coefficient_mJ_per_K2_per_mol_of_atoms": 1.61, "density_g_per_cm3": 12.04, "volume_Å3_per_atom": 13.82, "magnetic_order": "ferromagnetic", "kind_of_order_is_decided_in_this_method": true, "net_moment_μB_per_formula_unit": 0.44, "formation_energy_with_spin_orbit_eV_per_atom": -0.552, "band_gap_with_spin_orbit_eV": 0.0, "states_at_fermi_level_with_spin_orbit_per_eV_per_atom": 0.7, "dimensions_of_bonding": 3, "is_polar": false, "nearest_neighbours_Å": {"Ni–Ni": 2.69, "Zr–Ir": 2.69}, "neighbours": {"Zr": "4 Ir at 2.69 Å and 8 Ni at 2.69 Å [cuboctahedron]", "Ni": "4 Ni at 2.69 Å, 4 Zr at 2.69 Å and 4 Ir at 2.69 Å [cuboctahedron]", "Ir": "4 Zr at 2.69 Å and 8 Ni at 2.69 Å [cuboctahedron]"}, "shortest_distances_of_other_pairs_Å": {"Zr–Zr": 3.81, "Ir–Ir": 3.81}, "lowest_mixture_of_other_formulas": [{"formula": "ZrNi3", "space_group": "P6_3/mmc", "share_of_atoms": 0.667, "formation_energy_eV_per_atom": -0.441, "structure_is_from": "the Materials Project"}, {"formula": "ZrIr3", "space_group": "Pm-3m", "share_of_atoms": 0.333, "formation_energy_eV_per_atom": -0.802, "structure_is_from": "the Materials Project"}], "energy_above_that_mixture_meV_per_atom": 4}, "structure": {"cell": {"a": 3.808, "c": 3.814}, "sites": [["Zr", "1a", 0, 0, 0], ["Ni", "2e", 0, 0.5, 0.5], ["Ir", "1c", 0.5, 0.5, 0]], "relaxed_in": "r²SCAN", "before_relaxation": {"source": "a calculated one from the Alexandria database", "space_group": "P4/mmm", "cell": {"a": 3.849, "c": 3.842}, "sites": [["Zr", "1a", 0, 0, 0], ["Ni", "2e", 0, 0.5, 0.5], ["Ir", "1c", 0.5, 0.5, 0]]}}, "notes_on_the_results": {"notes": ["DFT often gives a metal weak moments that the real one lacks, so this one's may not be real."]}, "run_times": {"relaxation_and_ground_state": ["The learned potential PET-OMat, first guess at the structure, which DFT may not use (4 atoms): 8 s on 4 vCPUs (AMD EPYC).", "r²SCAN single point, 9 runs: from 5 s (4 atoms, 588 k-points, light settings) to 22 s (8 atoms, 300 k-points, spin-polarised, light settings) on 4 vCPUs (AMD EPYC), summing to 1.8 min.", "r²SCAN relaxation, 2 runs (4 atoms, 686 k-points): 10 s (5 steps) and 12 s (spin-polarised, 4 steps) on 4 vCPUs (AMD EPYC).", "r²SCAN relaxation, 2 runs (4 atoms): 16 s (3,718 k-points, spin-polarised, 5 steps) and 16 s (3,920 k-points, 6 steps) on 16 vCPUs (AMD EPYC).", "r²SCAN single point with band energies (4 atoms, 3,718 k-points, bands at 322 k-points, spin-polarised): 13 s on 16 vCPUs (AMD EPYC).", "r²SCAN single point with density of states (4 atoms, 2,662 k-points, spin-polarised): 25 s on 4 vCPUs (AMD EPYC).", "r²SCAN+SOC single point with density of states (4 atoms, 2,662 k-points): 25 s on 16 vCPUs (AMD EPYC).", "Together these used 29 vCPU-minutes."]}}